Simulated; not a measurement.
{"material": "amorphous Si₅₄Al₄₆ oxynitride with 49% N", "family": "silicate glasses and oxynitrides", "design": {"base": "Al", "second": "Si", "second_percent": 54, "third": null, "third_percent": 0, "fourth": null, "fourth_percent": 0, "nitrogen": 49}, "nominal_atomic_percent": {"Al": 19.0, "N": 28.77, "O": 29.94, "Si": 22.3}, "method": "The learned potential PET-MAD-S 1.6 cooled 6 melts of about 102 atoms (starting temperature 3700 to 4300 K) at 81 to 94 K/ps, with its pressure corrected to DFT's, to 45% of their starting temperature, and then to 300 K in a few ps. r²SCAN+rVV10 then relaxed each glass's atoms and volume at 0 K. Springs kept the hot anions from pairing. So fast a quench leaves more disorder than a real glass has, and the composition may really crystallise or unmix. VASP then calculated the cells in r²SCAN+rVV10 at one k-point, without spin. A cell counts as relaxed if no force is over 0.15 eV/Å. A learned potential proposes how the ions follow a strain or a field, and directions in which it slides are pinned. That can leave one cell's modulus a fifth too high. The moduli are Voigt's averages, an upper bound. Neighbours are counted within 1.32 times the cation's usual distance to its three nearest anions, and their means are over the cations. The mean bond length averages each kind of bond's median. The formation energy is from the elements' crystals and molecules, whose runs had their own cutoff and k-meshes, with no correction. The electrons' responses are plain r²SCAN's. The spectrum is of independent electrons on a finer mesh, with the empty bands raised by HSE06's shift. Tauc's line is fitted where α is 30,000 to 200,000 per cm, and no gap is given where it ends well below the cells' lowest transitions. The index is at 633 nm, from ε∞ in a finite field, with that spectrum's dispersion.", "check_against_measurements": {"summary": "Against measurements on dense films and bulk glasses of oxides and oxynitrides, this method's mean error, and its root-mean-square error in a change, were: density 1% low and 5% (45 cases); Young's modulus 18% low and 21% (29 cases); index 1% high and 3% (34 cases); dielectric constant κ 3% low and 37% (76 cases); Tauc gap 13% low and 23% (31 cases, and 1 with no value). Over amorphous materials of all sorts, they were 1% high and 2% for 50 bond lengths, and 1% high and 13% for 53 coordination numbers. No formation energy or thermal conductivity was compared.", "properties": {"density": {"bar": "met", "least_change_taken_as_resolved": "12%"}, "Young's modulus": {"bar": "missed, with an error in a change of 21% (23% among films), against a bar of 11% and 64% for predicting no change", "least_change_taken_as_resolved": "26%"}, "refractive index": {"bar": "missed, with an error in a change of 4.1% among films, against a bar of 3.5% and 19% for predicting no change", "least_change_taken_as_resolved": "7%"}, "dielectric constant κ": {"bar": "missed, with an error in a change of 37% (45% among films), against a bar of 15% and 90% for predicting no change", "least_change_taken_as_resolved": "57%"}, "Tauc gap": {"bar": "missed, with an error in a change of 23%, against a bar of 9% and 39% for predicting no change", "least_change_taken_as_resolved": "26%"}, "mean bond length": {"bar": "missed, with an error in a change of 2.7% among films, against a bar of 2% and 22% for predicting no change", "least_change_taken_as_resolved": "4%"}, "mean coordination number": {"bar": "missed, with an error in a change of 13% (15% among films), against a bar of 10% and 69% for predicting no change", "least_change_taken_as_resolved": "17%"}}}, "density_g_per_cm3": {"mean": 2.989, "standard_error": 0.031, "cells": 6}, "youngs_modulus_gpa": {"mean": 180.75, "standard_error": 5.962, "cells": 6}, "refractive_index": {"mean": 1.836, "standard_error": 0.008, "cells": 4}, "static_dielectric_constant": {"mean": 8.605, "standard_error": 0.217, "cells": 4}, "tauc_gap_ev": {"mean": 5.033, "standard_error": 0.042, "cells": 4}, "mean_coordination": {"mean": 4.161, "standard_error": 0.031, "cells": 6}, "mean_bond_length_angstrom": {"mean": 1.77, "standard_error": 0.003, "cells": 6}, "formation_energy_ev_per_atom": {"mean": -2.081, "standard_error": 0.014, "cells": 6}, "reuss_lower_bound_on_youngs_modulus_gpa": 165.353, "neighbours": {"Al": {"N": {"number": 2.094, "median_distance_angstrom": 1.873}, "O": {"number": 2.222, "median_distance_angstrom": 1.834}}, "N": {"Al": {"number": 1.384, "median_distance_angstrom": 1.873}, "Si": {"number": 1.876, "median_distance_angstrom": 1.722}}, "O": {"Al": {"number": 1.413, "median_distance_angstrom": 1.834}, "Si": {"number": 1.196, "median_distance_angstrom": 1.652}}, "Si": {"N": {"number": 2.423, "median_distance_angstrom": 1.722}, "O": {"number": 1.606, "median_distance_angstrom": 1.652}}}, "spectrum": {"note": "Near and below the gap it includes the defect states that so fast a quench leaves.", "photon_energy_ev": [4.0, 4.5, 5.0, 5.5, 6.0, 6.5, 7.0, 7.5, 8.0], "epsilon_2": [0.007, 0.018, 0.06, 0.125, 0.283, 0.604, 0.942, 1.433, 1.916]}, "notes_on_the_results": {"remarks": ["HSE06's highest filled and lowest empty levels at Γ, which may be a defect's, lie 4.57, 4.08, 3.97, 4.30 eV apart in the cells. It puts the six levels on each side of the gap 0.92 eV further apart, on average, than r²SCAN does.", "Tauc's line is fitted to the cells' mean r²SCAN spectrum of independent electrons, raised by that much, where α is 30,000 to 200,000 cm⁻¹. α first reaches 10,000 cm⁻¹ at 5.30 eV and 100,000 cm⁻¹ at 6.60 eV.", "The cells' own indices are 1.832, 1.815, 1.850, 1.848, and those cells' mean density is 2.996 g/cm³."]}, "run_times": ["melt and quench on the learned potential PET-MAD-S 1.6 (with VASP's single points, to correct its pressure), 6 runs (97 to 104 atoms): 8,206 to 9,692 s each on 4 vCPUs (AMD EPYC).", "r²SCAN+rVV10 relaxation in VASP, 6 runs (97 to 104 atoms): 174 to 336 s each on 16 vCPUs (AMD EPYC, Intel Xeon).", "r²SCAN response to a field in VASP, 4 runs (97 to 104 atoms): 716 to 1,179 s each on 16 vCPUs (AMD EPYC).", "r²SCAN+rVV10 force constants in VASP, 4 runs (97 to 104 atoms): 607 to 1,622 s each on 16 vCPUs (AMD EPYC).", "r²SCAN+rVV10 elastic constants in VASP, 6 runs (97 to 104 atoms): 460 to 1,070 s each on 16 vCPUs (AMD EPYC, Intel Xeon).", "HSE06 levels in VASP, 4 runs (97 to 104 atoms): 107 to 143 s each on 16 vCPUs (AMD EPYC, Intel Xeon).", "r²SCAN optical spectrum in VASP, 4 runs (97 to 104 atoms): 403 to 998 s each on 16 vCPUs (AMD EPYC)."]}